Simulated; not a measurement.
{"series": "Knocking Hf, kicked with one shared ligand, off a rearranged form of amorphous HfO₂ with F, along the normal, after a modification (added HF)", "what_changes": "the coverage, and with it the site", "about": "These values are gathered from the members' own records, and the series may have further members that aren't given here. A pair of members is compared in the methods that have both. The methods disagree on it if two put it in opposite orders, each by more than any stated margin, and it's otherwise too close to tell if one is within that margin. Signs are counted likewise. A percentage is null where the mean size is within the margin. Agreement between methods doesn't show that they're right.", "quantities": [{"quantity": "the least kick that takes it off, in eV", "methods_and_checks": ["Molecular dynamics in r²SCAN in VASP, on few k-points, with each threshold found to within 3%. Where surfaces are compared, each has one site, chosen for its few bonds to the host, and beside a foreign atom if any is. It needn't be the easiest site. A group's atoms all get the same velocity, and the threshold for a recoil of just one of them could be quite different. A sample was searched again in other functionals. Three thresholds in r²SCAN were checked against electron-beam damage. A threshold's largest part is the energy to free an atom, which was checked by 24 elements' cohesive energies, without zero-point or spin–orbit terms. In r²SCAN those are a mean of 0.36 eV (6%) off, and the differences between elements 0.51 eV (25%), of which 94% have the right sign. The three thresholds meet the marks that were set beforehand, and those differences miss theirs, of 20%. Neither check has a surface of this sort, so it's unchecked."], "members": [{"member": "none: HfF from atom 87, with 7 bonds to F, Hf and O", "note": "HfF₃O leaves. It probably has to squeeze past another atom. After a weaker kick it comes back while moving fast sideways, and might then bounce off. Its own record lists doubts.", "r²SCAN": 25.2}, {"member": "8 in the cell, or 6.7 per nm²: HfF from atom 68, with 8 bonds to Hf and O", "note": "HfFO(OH)(OH₂) leaves. Its own record lists doubts.", "r²SCAN": 26.1}]}, {"quantity": "the frozen removal energy, in eV", "methods_and_checks": ["In VASP, on few k-points. The energy to take the kicked atoms far away with every atom frozen, theirs and the slab's, as single points on the r²SCAN structure. The slab and the free atoms are each neutral, and each the lowest that a few starting spins led to. The other methods start from r²SCAN's electronic states, and only rVV10 has long-range dispersion. Nothing relaxes, so it's more than a desorption energy. It can't be measured."], "members": [{"member": "none: HfF from atom 87, with 7 bonds to F, Hf and O", "note": "Its own record lists doubts.", "r²SCAN": 21.75, "r²SCAN+rVV10": 22.13, "PBEsol": 21.36, "RPBE": 18.91, "HSE06": 21.65}, {"member": "8 in the cell, or 6.7 per nm²: HfF from atom 68, with 8 bonds to Hf and O", "note": "Its own record lists doubts.", "r²SCAN": 21.14, "r²SCAN+rVV10": 21.63, "PBEsol": 20.82, "RPBE": 18.01, "HSE06": 21.1}], "agreement": {"margin": 0.1, "all methods": {"on_each_member's_sign": {"agree": 2, "disagree": 0}, "on_each_pair's_order": {"agree": 1, "disagree": 0}}, "r²SCAN+rVV10 against r²SCAN": {"on_each_member's_sign": {"agree": 2, "disagree": 0}, "on_each_pair's_order": {"agree": 1, "disagree": 0}, "mean_difference": 0.435, "mean_absolute_difference_as_percent_of_the_mean_size": 2.0, "mean_absolute_difference_in_changes_between_members_as_percent_of_their_mean_size": 18.0}, "PBEsol against r²SCAN": {"on_each_member's_sign": {"agree": 2, "disagree": 0}, "on_each_pair's_order": {"agree": 1, "disagree": 0}, "mean_difference": -0.355, "mean_absolute_difference_as_percent_of_the_mean_size": 1.7, "mean_absolute_difference_in_changes_between_members_as_percent_of_their_mean_size": 11.5}, "RPBE against r²SCAN": {"on_each_member's_sign": {"agree": 2, "disagree": 0}, "on_each_pair's_order": {"agree": 1, "disagree": 0}, "mean_difference": -2.98, "mean_absolute_difference_as_percent_of_the_mean_size": 13.9, "mean_absolute_difference_in_changes_between_members_as_percent_of_their_mean_size": 47.5}, "HSE06 against r²SCAN": {"on_each_member's_sign": {"agree": 2, "disagree": 0}, "on_each_pair's_order": {"agree": 1, "disagree": 0}, "mean_difference": -0.07, "mean_absolute_difference_as_percent_of_the_mean_size": 0.3, "mean_absolute_difference_in_changes_between_members_as_percent_of_their_mean_size": 9.8}}}]}